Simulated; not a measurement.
{"formula": "ErPdBi", "space_group": "F-43m", "property": "the elastic constants, and the bulk, shear and Young's moduli", "method": {"name": "small strains, starting from the crystal as relaxed in PBE+D3", "program": "our DFT code", "run_in": "PBE+D3", "as_run": ["Our DFT code strained the relaxed crystal, in PBE+D3."], "in_general": "The cell is strained slightly along each independent direction, its atoms are relaxed, and the elastic constants are read from the stresses, in the ground state's own method and magnetic order. The moduli are Hill's means for a dense polycrystal at 0 K. They say how a perfect crystal gives at first, and nothing of when it yields or breaks. Our DFT code, VASP or ABINIT gives the forces and stresses, and our own scripts fit the constants to them. Outside our DFT code they also relax the atoms, and they correct VASP's stress for its cutoff.", "caveats": ["Our PAW files hold the 4f electrons of Er in the core, as those of a trivalent ion, so its 4f moments and levels are left out unless a method treats that shell by name."]}, "notes": ["Our DFT code strained the relaxed crystal, in PBE+D3."], "values": {"bulk_modulus_in_GPa": 90, "shear_modulus_in_GPa": 42, "Young's_modulus_in_GPa": 109}, "structure": {"cell": {"a": 6.603}, "sites": [["Er", "4a", 0, 0, 0], ["Pd", "4c", 0.25, 0.25, 0.25], ["Bi", "4b", 0.5, 0.5, 0.5]], "relaxed_in": "PBE+D3", "starting_structure": "a calculated one from the Materials Project"}, "notes_on_the_results": {"notes": ["Elastic constants in GPa (atoms relaxed under strains of about 2%): C₁₁ = 142, C₁₂ = 63.9, C₄₄ = 43.9.", "A polycrystal, by Hill's mean: bulk modulus 90.0 GPa, shear modulus 42.0 GPa, Young's modulus 109 GPa, Poisson's ratio 0.30."]}, "run_times": {"this_calculation": ["Our DFT code, PBE+D3 relaxation in a fixed cell for the elastic constants, 2 runs (3 atoms, 16×16×16 k-mesh, 4 steps): 20 to 25 s each on 16 vCPUs (AMD EPYC)."]}}